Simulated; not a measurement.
{"formula": "LaTaO4", "space_group": "Pbca", "property": "Seebeck coefficient against doping and temperature", "of": {"carriers": "holes"}, "method": {"name": "Boltzmann equation at a constant relaxation time, on r²SCAN's bands with spin–orbit coupling", "program": "The DFT code and BoltzTraP2 26.3.1", "known_error": "In our only tests with gaps over 1 eV in r²SCAN, on three oxides and TiCoSb, whose gaps reach 2.2 eV, it fell short of all 14 measured coefficients, typically by a third. Our checks add no k-points between the lines that a note describes, so a value can occasionally be off by several times what they show, above all where many bands cross near an edge, as in a supercell."}, "notes": ["Each mass is that of one parabolic band with as many holes and the same conductivity or Seebeck coefficient.", "The values without an axis are for grains of all orientations side by side.", "While one sign of carrier conducts, the coefficient depends on how the relaxation time changes with energy, and not on its length. The second set of values has scattering in proportion to the density of states, which in doped crystals missed measurements by more, nearly always falling short, and sometimes had the wrong sign.", "Doping only moves the Fermi level in the static crystal's bands, which is crude at 10²¹ per cm³. Phonon drag and polarons are left out, and whether the crystal can be so doped or so heated isn't calculated.", "The remaining notes are on the crystal's structure and ground state.", "A real form can lie above another if it is made at high pressure or temperature. DFT can also misrank two forms, as r²SCAN puts rutile above anatase, and hcp Co above bcc.", "In a wide-gap oxide of Ti, V, Nb, Ta, Mo or W, the gap in r²SCAN is typically 0 to 15% below the measured edge of absorption, by our tests."], "caution": "Some of these results are doubtful; see the notes after them.", "values": {"net_doping_per_cm3": [1e+18, 1e+19, 1e+20, 1e+21], "seebeck_coefficient_microvolt_per_K": {"300 K": [657, 460, 273, 112], "600 K": [761, 562, 366, 179], "900 K": [806, 608, 410, 215]}, "seebeck_coefficient_with_scattering_by_density_of_states_microvolt_per_K": {"300 K": [519, 323, 146, 50], "600 K": [659, 461, 268, 105], "900 K": [729, 530, 334, 150]}, "seebeck_coefficient_by_axis_microvolt_per_K": {"a": {"300 K": [648, 451, 263, 98], "600 K": [741, 543, 346, 157], "900 K": [786, 587, 389, 195]}, "b": {"300 K": [695, 497, 301, 125], "600 K": [782, 584, 386, 196], "900 K": [821, 623, 424, 228]}, "c": {"300 K": [626, 430, 252, 122], "600 K": [766, 568, 373, 193], "900 K": [819, 620, 423, 230]}}, "conductivity_over_relaxation_time_1e18_per_ohm_m_s": {"300 K": [0.015, 0.15, 1.4, 12], "600 K": [0.011, 0.11, 1.1, 10], "900 K": [0.0088, 0.088, 0.87, 8.0]}, "conductivity_over_relaxation_time_by_axis_1e18_per_ohm_m_s": {"a": {"300 K": [0.023, 0.23, 2.2, 17], "600 K": [0.015, 0.15, 1.5, 13], "900 K": [0.011, 0.11, 1.1, 9.5]}, "b": {"300 K": [0.013, 0.13, 1.4, 13], "600 K": [0.012, 0.12, 1.2, 12], "900 K": [0.011, 0.11, 1.0, 10]}, "c": {"300 K": [0.009, 0.089, 0.79, 6.1], "600 K": [0.0061, 0.061, 0.6, 5.5], "900 K": [0.005, 0.05, 0.49, 4.6]}}, "fermi_level_below_the_valence_band_top_eV": {"300 K": [-0.12, -0.06, 0.0, 0.09], "600 K": [-0.32, -0.2, -0.08, 0.06], "900 K": [-0.55, -0.37, -0.19, 0.0]}, "conductivity_mass_in_electron_masses": {"300 K": [1.8, 1.9, 1.9, 2.3], "600 K": [2.5, 2.5, 2.5, 2.8], "900 K": [3.2, 3.2, 3.2, 3.5]}, "seebeck_mass_in_electron_masses": {"300 K": [3.6, 3.6, 3.8, 4.1], "600 K": [4.0, 4.0, 4.0, 4.0], "900 K": [3.8, 3.7, 3.7, 3.7]}, "highest_power_factor_over_relaxation_time_1e10_W_per_m_K2_s": {"300 K": 16, "600 K": 32, "900 K": 37}, "doping_at_that_power_factor_per_cm3": {"300 K": 6e+20, "600 K": 1e+21, "900 K": 1e+21}, "seebeck_coefficient_at_that_power_factor_microvolt_per_K": {"300 K": 148, "600 K": 179, "900 K": 215}, "gap_of_these_bands_eV": 3.22}, "structure": {"cell": {"a": 7.523, "b": 7.962, "c": 11.1}, "sites": [["La", "8c", 0.247, 0.1275, 0.0262], ["Ta", "8c", 0.0003, 0.6156, 0.7503], ["O", "8c", 0.0021, 0.1265, 0.2472], ["O", "8c", 0.07, 0.122, 0.5801], ["O", "8c", 0.0685, 0.6266, 0.5793], ["O", "8c", 0.2499, 0.126, 0.8067]], "relaxed_in": "r²SCAN", "starting_structure": "a calculated one from the Materials Project"}, "ground_state": {"method": "r²SCAN", "program": "dft", "energy_above_hull_meV_per_atom": 19, "magnetic_order": "none"}, "notes_on_the_results": {"notes": ["The bands have a gap of 3.22 eV, against a gap of 3.24 eV without spin–orbit coupling. r²SCAN puts empty f bands too low and filled ones too high, so these results would be unreliable if the narrow f bands of La lay near a band edge, which this calculation doesn't tell.", "Within 0.3 eV of their top, the valence bands have maxima at Γ (one valley), at Γ (one valley, 0.10 eV lower) and at Γ (one valley, 0.15 eV lower).", "The sums count the calculated bands' states within 1.2 eV of the band edges, with BoltzTraP2's limit on the Fermi function's argument (fd._FD_XMAX) set to 60. For the second set, our script finds the mean squared velocity at each energy in bins of 0.005 meV, on up to eight randomly shifted k-meshes.", "BoltzTraP2 interpolated the bands from 219 k-points that symmetry leaves distinct, and misses further points near the edges by about 3 meV. The crystal's lattice planes lie up to 11.1 Å apart, so each k-point near a band edge was put on a line of 12 across the zone, at right angles to those planes. As a check, the sums were repeated with lines of half as many, and with a Fourier series that is smoother from one line to the next, each time with other random shifts. That changes the given tables of Seebeck coefficients and conductivities by 5% or less, with a coefficient's size taken as at least 86 μV/K and at most 500.", "The highest power factor is sought among the dopings of 10¹⁷ to 10²¹ per cm³ that give the coefficient the carriers' own sign, and leave the Fermi level within 0.5 eV of the gap. At 600 and 900 K it is still rising at one of those limits.", "The remaining notes are on the crystal's structure and ground state.", "The crystal's structure is within 0.1 Å of space group Pbcm.", "The crystal lies 19 meV per atom above another structure of this formula, a measured one (COD 1528966) in space group P2_1/c."]}, "run_times": {"this_property": ["r²SCAN+SOC single point with band energies, 3 runs (48 atoms, 18 k-points): from 70 s (bands at 20 k-points) to 3.3 min (bands at 65 k-points) on 16 vCPUs (Intel Xeon), summing to 7.0 min.", "r²SCAN+SOC single point with band energies (48 atoms, 18 k-points, bands at 96 k-points): 5.2 min on 16 vCPUs (Intel Xeon).", "BoltzTraP2, band interpolation and Boltzmann transport, 3 runs (48 atoms, 36 bands): from 20 s (219 irreducible k-points) to 25 s (150 irreducible k-points) on 4 vCPUs (AMD EPYC), summing to 67 s.", "BoltzTraP2, band interpolation and search for valleys (48 atoms, 36 bands, 129 irreducible k-points): 2 s on 4 vCPUs (AMD EPYC).", "Together these used 3.3 vCPU-hours."]}}